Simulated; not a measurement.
{"formula": "LaBO3", "space_group": "Pnma", "property": "refractive index and optical absorption", "method": {"name": "r²SCAN by independent particles, moved to HSE06's gap, without excitons, local fields, phonons or spin–orbit coupling", "program": "dft", "known_error": "In our tests on 54 crystals with direct gaps over 1.2 eV, it missed the refractive index measured below the gap by 3% on average, while Abbe numbers were about a quarter too high, and absorption near the edge was often only half the measured."}, "notes": ["r²SCAN misplaces the f levels of La, so the transitions from or to them are unreliable.", "The onsets share the error of HSE06's gap. In our tests on 19 crystals other than halides to which it gave over 6 eV, HSE06 missed the measured gap, mostly an edge of absorption, by 0.65 eV on average, and was usually too narrow.", "The remaining notes are on the crystal's structure and ground state.", "The gap in r²SCAN is typically 20 to 30% too narrow, by our tests."], "structure": {"cell": {"a": 5.868, "b": 5.116, "c": 8.261}, "sites": [["La", "4c", 0.2435, 0.25, 0.0845], ["B", "4c", 0.0826, 0.25, 0.7393], ["O", "4c", 0.096, 0.25, 0.5739], ["O", "8d", 0.0868, 0.0183, 0.8234]], "relaxed_in": "r²SCAN", "starting_structure": "a measured one from the Crystallography Open Database"}, "values": {"refractive_index_at_long_wavelengths": 1.83, "electronic_permittivity": 3.35, "refractive_index_at_589_nm": 1.85, "refractive_index_at_589_nm_by_polarisation": {"along a": 1.8, "along b": 1.87, "along c": 1.88}, "birefringence_at_long_wavelengths": 0.07, "birefringence_at_589_nm": 0.074, "abbe_number": 57, "onset_of_direct_absorption_at_1_per_μm_eV": 6.79, "onset_above_band_gap_eV": 0.11, "onset_of_direct_absorption_at_10_per_μm_eV": 7.05, "direct_absorption_at_589_nm_per_μm": 0, "efficiency_of_an_ideal_solar_cell_0.5_μm_thick_by_direct_absorption_percent": 0.0}, "measured": ["Measured: refractive index 1.856 (at 589 nm, middle principal value).", "Measured: refractive index 1.8 (at 589 nm, least principal value).", "Measured: refractive index 1.882 (at 589 nm, greatest principal value).", "Measured: refractive index 1.8 (powder, at 589 nm, least principal value, grain immersion in white light)."], "ground_state": {"method": "r²SCAN", "program": "dft", "energy_above_hull_meV_per_atom": 0, "magnetic_order": "none"}, "notes_on_the_results": {"notes": ["Every transition is moved up by 1.43 eV, which makes the least direct gap 6.72 eV, as in HSE06. The band gap in HSE06 is 6.68 eV, and without phonons nothing is absorbed between the two.", "The transition across r²SCAN's least direct gap, at Γ, is forbidden or nearly so: its Kane energy 2|p|²/m is under 0.01 eV. The first transition at that point whose mean Kane energy is 1 eV or more lies 1.49 eV higher.", "Some polarisation reaches 1 per μm at 6.77 eV, and at 6.95 eV all of them do, a spread of 0.18 eV. By axis, it is first reached at 6.95 eV along a, 6.77 eV along b and 6.92 eV along c.", "Up to 14 eV, the mean ε₂, smoothed, has peaks of 2.9 at 8.0 eV and 5.5 at 10.9 eV."]}, "run_times": {"this_property": ["HSE06 single point with band energies (20 atoms, 24 k-points, bands at 5 k-points): 55 s on 16 vCPUs (AMD EPYC).", "r²SCAN single point with independent-particle optics, 2 runs (20 atoms, 72 k-points): 16 s (1 k-point for the optics, 85 empty bands) and 4.6 min (104 empty bands) on 4 vCPUs (AMD EPYC).", "Together these used 34 vCPU-minutes."]}}